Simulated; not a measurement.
{"formula": "BeSnAs2", "space_group": "I-42d", "property": "point defect", "of": {"defect": "Sn on Be's site"}, "method": {"name": "HSE06 supercell at one k-point, with the atoms held where r²SCAN left them after a search in PBEsol, and corrected for its size", "program": "VASP 6.6.1, with our DFT code for the band gap and the permittivities, and pydefect 0.10.1 for the correction", "known_error": "This sort of defect wasn't checked systematically, but donors' levels deeper than 0.1 eV were 0.3 eV from measured ones on average, and anion vacancies' 0.5 eV."}, "notes": ["Charges from +2 to 0 were calculated, in a supercell of 48 atoms whose images lie 10.5 Å apart. There, at one mean-value k-point, away from Γ, VASP relaxed eight defect structures with PBEsol, and then, with r²SCAN, the best at each charge that the defect held. A relaxation stops, often at its first step in the second functional, once it is predicted to gain under 4 meV more in the first or 8 meV in the second, and that gain is counted. One that runs out of steps may have up to 50 meV left. The size correction (after Kumagai and Oba) uses a static permittivity of 13.2 to 13.3 by axis.", "Only the nearest neighbours are listed, so longer bonds may be left out.", "A shallow level's depth isn't the hybrid's own, since the model takes its mass and permittivity from the study in r²SCAN.", "The remaining notes are on the crystal's structure and ground state.", "With spin–orbit coupling a gap in r²SCAN is usually too narrow, so it needn't be nearer the real one than the gap without."], "caution": "Some of these results are doubtful; see the notes after them.", "values": {"host_band_gap_eV": 1.33, "stable_charges": [2, 1, 0], "further_charges_may_be_stable": true, "transition_levels": [{"charges": "+2/+1", "above_valence_band_eV": 1.23, "below_conduction_band_eV": 0.1, "kind": "shallow donor"}, {"charges": "+1/0", "above_valence_band_eV": 1.31, "below_conduction_band_eV": 0.03, "kind": "shallow donor"}]}, "structure": {"cell": {"a": 5.613, "c": 11.295}, "sites": [["Be", "4a", 0, 0, 0], ["Sn", "4b", 0, 0, 0.5], ["As", "8d", 0.1974, 0.25, 0.125]], "relaxed_in": "r²SCAN", "starting_structure": "a calculated one from the Materials Project"}, "ground_state": {"method": "r²SCAN", "program": "our DFT code", "energy_above_hull_meV_per_atom": 0, "magnetic_order": "none"}, "notes_on_the_results": {"notes": ["VASP then ran HSE06 on two of the defect's structures and on the perfect cell, with the atoms held. Those are the states that were stable in r²SCAN or might become so, and the hybrid hasn't tested any other charge. The valence-band top is the perfect cell's highest level, moved by r²SCAN's step from its k-point to the true top, and the gap of 1.3 eV is HSE06's by our DFT code. These values leave out spin–orbit coupling, which narrows the ground state's gap by 0.11 eV.", "As the Fermi level rises through the gap, the defect's charge goes from +2 to +1, then 0. (+2/+1) is shallow: no deeper state of its electron was found, and a hydrogen-like model with a calculated band mass of 0.33 free-electron masses binds it by roughly 0.1 eV. (+1/0) is shallow: no deeper state of its electron was found, and a hydrogen-like model with a calculated band mass of 0.33 free-electron masses binds it by roughly 0.025 eV. No negative state was found to be stable in the gap.", "Counting from the valence-band top, the study from r²SCAN's energies, in the same gap, has (+2/+1) shallow, about 0.1 eV from the conduction-band bottom by a hydrogen-like model; (+1/0) shallow, about 0.025 eV from the conduction-band bottom by a hydrogen-like model.", "At a charge of +2, it has 4 As at 2.56 Å, where Be had 4 As at 2.28 Å.", "In HSE06 some of the charge is in a band at a charge of +1, so that state is left out.", "No run was made at a negative charge, since the search stops where PBEsol shows no level of the defect's own for more electrons, so such a state isn't ruled out.", "These further numbers aren't settled. A state at a charge of +1 isn't counted, since some of the charge is in a band. If it is counted, then by HSE06's own states, at +2 and +1, (+2/+1) lies 0.42 eV below the conduction-band bottom. The energy of so spread an electron depends on the cell. At its one k-point, the perfect crystal's lowest empty level lies 0.14 eV above the conduction-band bottom, and the electron gains up to 0.12 eV by exchange with itself.", "The remaining notes are on the crystal's structure and ground state.", "At its size, the gap in r²SCAN is typically 20 to 40% too narrow, by our tests, and can be under half the real one."]}, "run_times": {"this_property": ["Our DFT code, r²SCAN single point (8 atoms, 75 k-points): 9 s on 4 vCPUs (Intel Xeon Platinum 8375C).", "Our DFT code, HSE06 single point with band energies, 2 runs (8 atoms, 75 k-points, bands at 1 k-point): 29 s each on 16 vCPUs.", "Our DFT code, r²SCAN single point with band energies (8 atoms, 5×5×5 k-mesh, bands at 4 k-points): 6 s on 4 vCPUs (AMD EPYC).", "Our DFT code, r²SCAN DFPT Γ-point phonons, permittivity and Born charges with their ground state (8 atoms, 147 k-points, 8×8×8 k-mesh for the density and further k-points of its own for the field's response): 5.8 min on 4 vCPUs (Intel Xeon Platinum 8375C).", "pydefect, finite-size charge corrections, 6 runs: 2 to 3 s each on 4 vCPUs (AMD EPYC), summing to 13 s.", "Its runs, timed or not, include those on the perfect crystal, and the semilocal search for the defect's structures."]}}